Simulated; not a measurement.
{"material": "amorphous Ta₇₆Ti₂₄ oxide", "family": "amorphous high-κ oxides", "design": {"base": "Ta", "second": "Ti", "second_percent": 24, "third": null, "third_percent": 0, "fourth": null, "fourth_percent": 0, "nitrogen": 0}, "nominal_atomic_percent": {"O": 70.41, "Ta": 22.49, "Ti": 7.1}, "method": "One cell of this glass, which learned potentials quenched from the melt and DFT then relaxed. One cell's values scatter about the glass's. Springs kept the hot anions from pairing. So fast a quench leaves more disorder than a real glass has, and the composition may really crystallise or unmix. VASP then calculated the cells in r²SCAN+rVV10 at one k-point, without spin. A cell counts as relaxed if no force is over 0.15 eV/Å. A learned potential proposes how the ions follow a strain or a field, and directions in which it slides are pinned. That can leave one cell's modulus a fifth too high. The moduli are Voigt's averages, an upper bound. Neighbours are counted within 1.32 times the cation's usual distance to its three nearest anions, and their means are over the cations. The mean bond length averages each kind of bond's median. The formation energy is from the elements' crystals and molecules, whose runs had their own cutoff and k-meshes, with no correction. The electrons' responses are plain r²SCAN's. The spectrum is of independent electrons on a finer mesh, with the empty bands raised by HSE06's shift. Tauc's line is fitted where α is 30,000 to 200,000 per cm, and no gap is given where it ends well below the cells' lowest transitions. The index is at 633 nm, from ε∞ in a finite field, with that spectrum's dispersion.", "check_against_measurements": {"summary": "Against measurements on dense films and bulk glasses of oxides and oxynitrides, this method's mean error, and its root-mean-square error in a change, were: density 1% low and 5% (45 cases); Young's modulus 18% low and 21% (29 cases); index 1% high and 3% (34 cases); dielectric constant κ 3% low and 37% (76 cases); Tauc gap 13% low and 23% (31 cases, and 1 with no value). Over amorphous materials of all sorts, they were 1% high and 2% for 50 bond lengths, and 1% high and 13% for 53 coordination numbers. No formation energy or thermal conductivity was compared.", "properties": {"density": {"bar": "met", "least_change_taken_as_resolved": "12%"}, "Young's modulus": {"bar": "missed, with an error in a change of 21% (23% among films), against a bar of 11% and 64% for predicting no change", "least_change_taken_as_resolved": "26%"}, "refractive index": {"bar": "missed, with an error in a change of 4.1% among films, against a bar of 3.5% and 19% for predicting no change", "least_change_taken_as_resolved": "7%"}, "dielectric constant κ": {"bar": "missed, with an error in a change of 37% (45% among films), against a bar of 15% and 90% for predicting no change", "least_change_taken_as_resolved": "57%"}, "Tauc gap": {"bar": "missed, with an error in a change of 23%, against a bar of 9% and 39% for predicting no change", "least_change_taken_as_resolved": "26%"}, "mean bond length": {"bar": "missed, with an error in a change of 2.7% among films, against a bar of 2% and 22% for predicting no change", "least_change_taken_as_resolved": "4%"}, "mean coordination number": {"bar": "missed, with an error in a change of 13% (15% among films), against a bar of 10% and 69% for predicting no change", "least_change_taken_as_resolved": "17%"}}}, "atoms_in_the_cell": {"O": 69, "Ta": 22, "Ti": 7}, "density_g_per_cm3": 6.984, "youngs_modulus_gpa": 98.321, "mean_coordination": 5.69, "mean_bond_length_angstrom": 1.944, "formation_energy_ev_per_atom": -3.097, "static_dielectric_constant": 23.872, "refractive_index": 2.206, "tauc_gap_ev": 4.307, "bulk_modulus_gpa": 89.089, "shear_modulus_gpa": 37.354, "electronic_dielectric_constant": 4.641, "hse06_gap_between_levels_at_gamma_ev": 4.181, "failures": [], "structure_from_the_learned_potential": {"cubic_cell_side_angstrom": 10.913, "positions_angstrom": {"O": [[6.358, 5.088, 7.941], [2.204, 0.854, 4.884], [6.212, 4.11, 2.67], [2.791, 9.591, 10.54], [6.27, 9.635, 2.43], [1.517, 4.165, 5.194], [4.592, 2.373, 1.346], [3.47, 9.276, 3.402], [1.317, 3.268, 8.664], [4.706, 10.826, 5.49], [6.97, 5.385, 4.872], [10.867, 2.283, 6.671], [2.747, 0.415, 1.757], [2.98, 8.792, 5.949], [9.096, 0.326, 6.982], [10.222, 3.469, 4.276], [2.565, 4.474, 1.986], [7.006, 3.014, 0.012], [5.617, 8.606, 4.686], [9.891, 0.202, 1.971], [8.641, 9.047, 0.91], [5.761, 2.514, 5.86], [8.139, 3.291, 6.446], [2.684, 6.502, 7.387], [10.351, 0.92, 4.466], [8.168, 7.847, 8.637], [1.542, 9.125, 8.277], [3.26, 2.254, 6.776], [6.329, 8.258, 10.721], [7.012, 0.833, 1.012], [9.172, 8.767, 6.509], [2.247, 0.686, 8.852], [9.639, 2.984, 9.202], [6.416, 6.995, 2.552], [5.549, 1.226, 3.545], [2.298, 2.592, 0.015], [4.802, 1.83, 9.29], [9.857, 2.926, 0.905], [7.638, 10.546, 9.74], [7.795, 10.652, 4.658], [1.101, 9.398, 3.032], [1.025, 5.726, 3.377], [4.532, 4.817, 6.182], [5.357, 10.549, 10.6], [3.501, 2.987, 3.875], [4.33, 6.945, 9.526], [7.409, 1.774, 8.493], [3.764, 4.231, 8.853], [0.08, 7.003, 8.258], [5.294, 7.298, 7.001], [0.53, 4.812, 0.046], [0.598, 9.575, 5.657], [0.546, 6.889, 5.564], [4.336, 9.423, 8.381], [3.854, 6.368, 3.631], [8.281, 5.113, 1.305], [6.722, 9.778, 7.195], [0.66, 9.556, 0.596], [2.126, 7.344, 1.085], [8.142, 2.335, 2.938], [4.241, 8.465, 1.296], [0.249, 1.06, 10.343], [9.211, 5.949, 3.716], [1.001, 2.282, 2.83], [8.877, 5.319, 9.555], [10.17, 9.878, 9.037], [10.481, 7.179, 1.592], [9.54, 8.946, 3.708], [9.473, 5.484, 6.491]], "Ta": [[9.576, 10.054, 5.228], [8.454, 9.677, 8.215], [7.419, 5.548, 2.979], [1.489, 7.825, 6.933], [4.217, 1.75, 5.194], [3.072, 2.387, 8.659], [6.342, 2.272, 2.145], [9.959, 1.882, 2.636], [4.394, 5.76, 7.991], [10.542, 5.358, 4.849], [9.29, 6.416, 8.146], [6.361, 4.312, 6.248], [10.181, 9.062, 1.913], [1.043, 10.32, 9.68], [0.823, 2.351, 5.032], [9.046, 2.183, 7.546], [0.449, 2.941, 10.271], [5.063, 9.068, 6.687], [4.551, 8.724, 10.171], [1.035, 5.978, 1.452], [2.514, 9.457, 1.61], [6.421, 1.243, 10.018]], "Ti": [[8.552, 4.009, 10.863], [2.106, 9.889, 4.65], [6.946, 9.701, 0.674], [2.794, 4.846, 3.733], [4.809, 7.857, 3.106], [6.169, 10.339, 4.078], [2.825, 2.313, 1.736]]}}, "structure_relaxed_by_dft": {"cubic_cell_side_angstrom": 10.882, "positions_angstrom": {"O": [[6.354, 5.049, 7.931], [2.232, 0.806, 4.832], [6.174, 4.13, 2.633], [2.806, 9.621, 10.529], [6.241, 9.643, 2.428], [1.499, 4.166, 5.178], [4.586, 2.348, 1.327], [3.498, 9.284, 3.403], [1.29, 3.263, 8.641], [4.704, 10.789, 5.5], [6.944, 5.388, 4.842], [10.848, 2.264, 6.659], [2.732, 0.429, 1.777], [2.991, 8.733, 5.934], [9.082, 0.306, 6.966], [10.205, 3.409, 4.273], [2.572, 4.5, 1.962], [6.973, 3.017, 0.009], [5.632, 8.584, 4.68], [9.888, 0.2, 2.014], [8.633, 9.035, 0.886], [5.712, 2.49, 5.918], [8.123, 3.26, 6.377], [2.677, 6.459, 7.36], [10.373, 0.878, 4.483], [8.09, 7.84, 8.658], [1.568, 9.06, 8.299], [3.149, 2.285, 6.674], [6.316, 8.249, 10.681], [7.0, 0.842, 1.005], [9.146, 8.691, 6.522], [2.188, 0.694, 8.776], [9.611, 2.961, 9.183], [6.432, 7.028, 2.528], [5.535, 1.246, 3.551], [2.274, 2.593, 0.045], [4.762, 1.798, 9.182], [9.815, 2.907, 0.92], [7.616, 10.538, 9.729], [7.794, 10.641, 4.664], [1.112, 9.326, 3.054], [1.026, 5.721, 3.357], [4.519, 4.809, 6.145], [5.334, 10.531, 10.565], [3.472, 2.967, 3.833], [4.316, 6.916, 9.504], [7.38, 1.772, 8.447], [3.74, 4.206, 8.824], [0.051, 6.976, 8.221], [5.303, 7.26, 6.987], [0.47, 4.799, 0.053], [0.609, 9.521, 5.698], [0.546, 6.86, 5.542], [4.308, 9.389, 8.35], [3.847, 6.378, 3.609], [8.251, 5.112, 1.268], [6.703, 9.761, 7.179], [0.672, 9.52, 0.62], [2.124, 7.358, 1.047], [8.104, 2.335, 2.977], [4.245, 8.432, 1.3], [0.228, 1.041, 10.36], [9.205, 5.885, 3.673], [1.015, 2.297, 2.841], [8.823, 5.3, 9.467], [10.14, 9.847, 9.02], [10.456, 7.16, 1.608], [9.504, 8.906, 3.727], [9.421, 5.469, 6.436]], "Ta": [[9.572, 10.017, 5.251], [8.407, 9.65, 8.205], [7.407, 5.555, 2.962], [1.47, 7.793, 6.931], [4.215, 1.732, 5.148], [3.036, 2.385, 8.57], [6.33, 2.291, 2.125], [9.928, 1.904, 2.652], [4.383, 5.741, 7.972], [10.532, 5.315, 4.837], [9.215, 6.433, 8.075], [6.351, 4.296, 6.227], [10.147, 9.044, 1.934], [1.028, 10.291, 9.672], [0.872, 2.318, 5.031], [9.029, 2.177, 7.513], [0.45, 2.925, 10.268], [5.042, 9.032, 6.662], [4.535, 8.704, 10.137], [1.047, 5.974, 1.428], [2.521, 9.423, 1.611], [6.381, 1.257, 9.972]], "Ti": [[8.526, 4.015, 10.801], [2.109, 9.822, 4.638], [6.939, 9.692, 0.67], [2.79, 4.857, 3.713], [4.828, 7.853, 3.093], [6.175, 10.327, 4.082], [2.819, 2.297, 1.763]]}}, "run_times": ["melt and quench on the learned potential PET-MAD-S 1.6 (with VASP's single points, to correct its pressure), 6 runs (98 atoms): 5,637 to 8,111 s each on 4 vCPUs (AMD EPYC, Intel Xeon).", "r²SCAN+rVV10 relaxation in VASP, 6 runs (98 atoms): 820 to 6,377 s each on 16 vCPUs (AMD EPYC).", "r²SCAN response to a field in VASP, 4 runs (98 atoms): 1,862 to 3,033 s each on 16 vCPUs (AMD EPYC).", "r²SCAN+rVV10 force constants in VASP, 4 runs (98 atoms): 597 to 1,219 s each on 16 vCPUs (AMD EPYC, Intel Xeon).", "r²SCAN+rVV10 elastic constants in VASP, 6 runs (98 atoms): 972 to 1,801 s each on 16 vCPUs (AMD EPYC, Intel Xeon).", "HSE06 levels in VASP, 4 runs (98 atoms): 188 to 574 s each on 16 vCPUs (AMD EPYC, Intel Xeon).", "r²SCAN optical spectrum in VASP, 4 runs (98 atoms): 743 to 996 s each on 16 vCPUs (AMD EPYC, Intel Xeon)."]}